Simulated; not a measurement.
{"step": "SiCl2F2* → SiCl2F* + F*", "face": "CoSi₂(111)", "about": "Part of a network of reactions for the thermal atomic layer deposition of CoSi2 on itself. The slab was cut from the crystal at rev-vdW-DF2's lattice (a = 5.349 Å), and is 10.7 Å thick, with its lowest 50% of atoms held and Si outermost. In rev-vdW-DF2 it had the lowest surface energy of 18 endings of 9 low-index faces that aren't polar, each in its smallest cell, at chemical potentials midway between those of the film's equilibria with its two neighbouring solids. In rev-vdW-DF2's tests of this slab with Cl, CO and an adatom, a finer k-mesh than the energies' moved an energy of adsorption by up to 0.02 eV (1.6%), a wider cell (where the site was the same) by 0.01 eV (1.2%), and more held layers by 0.09 eV (7.5%), where the percentages are of those energies' mean size.", "method": "Plane-wave PAW DFT in our DFT code. rev-vdW-DF2 made the structures and vibrations, from starts that learned potentials proposed, and r²SCAN+rVV10, optB88-vdW and RPBE are single points on those structures. optB88-vdW is close kin to rev-vdW-DF2, so their agreement shows little, and RPBE has no dispersion, so it binds large fragments too weakly. A star marks what is adsorbed. Each fragment is alone in its cell on a clean face, where a film that grows is crowded and rough. Energies are electronic, with no zero-point energy unless they say so. The slab is Co36Si72, with its lowest 54 atoms held, in a cell of 1.12 nm² by 30 Å, with a dipole correction. Its k-mesh is 2×2 shifted for structures and 3×3 shifted for energies, which are extrapolated from a Gaussian smearing of 0.2 eV. Each energy had a search for lower electronic states. rev-vdW-DF2's also tested for a magnet, and the other methods have spin only where it found one. Wavenumbers are with the slab held still, so by the reduced mass the stretch of a bond to one of its atoms is too low, by up to about half where that atom is much the lighter. Reactants and products are each at their lowest found, and apart, from runs that aren't among those timed here. For a metal complex that any cycle doses, a whole silane, H2, O2, O3 and N2O, that is only among the forms in which it lands from the gas. Free molecules and solids were relaxed in rev-vdW-DF2 too, in cells and meshes of their own, and each method has one cutoff for them and the slab. Atoms count as bonded within 1.22 times the sum of their covalent radii plus 0.1 Å, and hollows of different stacking aren't told apart.", "search": "The learned potential PET-MAD began 18 scans and 40 guesses with the bonds half made, and refined the lowest, which it also tried at 24 other places. Another learned potential climbed from 32 copies of the lowest tops. DFT tried 3 of the lowest paths, and a lower one may exist. Moves between sites and conformers are taken to be faster than the step. One calculator jumped between all these structures, which is the likely cause of any warning on its trajectory's energy.", "known_errors": ["Against 15 barriers of small molecules on Ru, Rh, Ir and NiAl, derived from measurements (three are those of functionals that match molecular beams, one of them RPBE), the mean absolute error was 0.41 eV (46% of the mean size) in rev-vdW-DF2, 0.50 (55%) in r²SCAN+rVV10, 0.35 (39%) in optB88-vdW and 0.16 (18%) in RPBE. On average rev-vdW-DF2 put the 7 from the gas 0.56 eV (77%) too low, the 5 splittings on the surface 0.29 eV (31%) too low and the 3 recombinations 0.28 eV (22%) too high. In rev-vdW-DF2, 29 differences between them of over 0.2 eV (0.87 on average) were 58% off, and 86% had the right sign. So rev-vdW-DF2 missed our pass mark (0.2 eV and 25%, with differences under 50% off and 85% right in sign). RPBE met it. Trends between faces are barely tested. No measured case had a halogen, a precursor or a large ligand, or was on Mo or a silicide.", "A random 162 steps were searched again on PET-MAD alone, about three times as hard and from another seed. In rev-vdW-DF2 its top was over 0.1 eV lower (about 14% of a typical barrier) in 24, and that much higher in 11. Only 10 of the lower ones were converged saddles that lead to the products, and those were at most 0.5 eV lower.", "As a test of the program alone, VASP made r²SCAN+rVV10 single points on the same structures for 1099 steps of smaller fragments without spin. Its barriers differed from our DFT code's by a mean 0.004 eV (0.6% of their mean size), and by at most 0.03."], "outcome": "The top is a saddle that was converged on DFT's forces, with a negative curvature along its mode. DFT relaxations from its two sides gave the structures before and after it. Those could stop at 0.05 eV/Å, so either may be a shelf and no true minimum.", "top_above_the_reactants_eV": {"rev-vdW-DF2": 1.1, "r²SCAN+rVV10": 1.18, "optB88-vdW": 1.14, "RPBE": 1.36, "range": "0.26 eV, 22% of their mean size (0.08 eV without RPBE)"}, "top_above_the_free_molecule_eV": {"rev-vdW-DF2": 0.78, "r²SCAN+rVV10": 0.84, "optB88-vdW": 0.72, "RPBE": 1.53, "range": "0.81 eV, 84% of their mean size (0.12 eV without RPBE)", "signs": "agree"}, "reaction_energy_eV": {"rev-vdW-DF2": -0.51, "r²SCAN+rVV10": -0.6, "optB88-vdW": -0.43, "RPBE": -0.15, "range": "0.45 eV, 107% of their mean size (0.17 eV without RPBE)", "signs": "agree"}, "rates": {"about": "By transition-state theory, at kT/h over the highest in free energy of the top and the two sides, with no tunnelling, diffusion or count of equivalent paths. Where two fragments meet, a constant is per site, and is to be multiplied by both coverages. The adsorbate's atoms vibrate harmonically on a rigid slab, with imaginary modes and those under 50 cm⁻¹ raised to that, which understates the entropy of what is loosely bound.", "°C": [200, 300, 400], "forward": {"rev-vdW-DF2_zero_point_change_to_the_top_eV": -0.04, "rev-vdW-DF2_prefactor_over_the_top_at_300_°C_per_s": "1.0e+12", "log10_rate_constant_per_s": {"rev-vdW-DF2": [0.7, 2.7, 4.1], "r²SCAN+rVV10": [-0.2, 2.0, 3.5], "optB88-vdW": [0.3, 2.4, 3.8], "RPBE": [-2.1, 0.4, 2.1], "range": [2.8, 2.3, 2.0], "range_without_RPBE": [0.9, 0.7, 0.6]}}, "backward": {"rev-vdW-DF2_zero_point_change_to_the_top_eV": 0.0, "rev-vdW-DF2_prefactor_over_the_top_at_300_°C_per_s": "4.1e+12", "log10_rate_constant_per_s": {"rev-vdW-DF2": [-4.5, -1.5, 0.6], "r²SCAN+rVV10": [-6.3, -3.0, -0.7], "optB88-vdW": [-4.0, -1.1, 0.9], "RPBE": [-3.4, -0.6, 1.3], "range": [2.9, 2.4, 2.0], "range_without_RPBE": [2.3, 1.9, 1.6]}}, "from_the_gas": {"about": "Of an ideal gas that is trapped at every collision, and then either leaves or takes this step, on 15 sites a nm².", "collisions_per_site_and_s_at_10_Pa": [6900.0, 6300.0, 5800.0], "log10_chance_per_collision": {"rev-vdW-DF2": [-12.6, -11.0, -9.8], "r²SCAN+rVV10": [-13.2, -11.5, -10.2], "optB88-vdW": [-11.9, -10.4, -9.3], "RPBE": [-20.6, -17.6, -15.4], "range": [8.7, 7.2, 6.1], "range_without_RPBE": [1.3, 1.1, 0.9]}}}, "in_rev-vdW-DF2": {"apart": {"SiCl2F2*": "no bond to the slab", "F*": "F to 1 Si", "SiCl2F*": "Si to 1 Co and 2 Si"}, "along_the_path": {"before": {"eV_against_the_top_on_the_structures_mesh": -0.97, "parting_F1–Si2_Å": 1.58, "bonded": "no bond to the slab"}, "top": {"eV_against_the_top_on_the_structures_mesh": 0.0, "parting_F1–Si2_Å": 1.7, "bonded": "F to 1 Si"}, "after": {"eV_against_the_top_on_the_structures_mesh": -1.44, "parting_F1–Si2_Å": 3.04, "bonded": "F to 1 Si; Si to 1 Co and 2 Si"}}, "at_the_top": {"bonds_to_the_slab_Å": {"F1–Si(s)": [2.23]}, "own_bonds_Å": {"F1–Si2": 1.7, "Si2–F3": 1.63, "Si2–Cl4": 2.06, "Si2–Cl5": 2.06}, "bader_charge_e": -0.37, "bader_charges_e": {"F1": -0.89, "Si2": 2.84, "F3": -0.88, "Cl4": -0.72, "Cl5": -0.72}, "work_function_eV": {"clean": 5.15, "with_it": 5.64}, "largest_move_of_a_slab_atom_Å": 0.06, "wavenumbers_cm-1": "123i 12 22 29 44 118 137 230 247 272 297 425 532 559 808", "structure_Å": "F1 0.00 0.00 2.04; Si2 1.30 1.00 2.49; F3 2.61 1.92 2.23; Cl4 2.18 -0.42 3.70; Cl5 0.14 2.39 3.47; Si(s) -0.81 -0.13 -0.03"}}, "notes": ["SiCl2F2* is taken as it lands from the gas, with no full bond from its Si to the slab. A form with one may be much lower, and may be the one in which it lands on another face.", "In RPBE the reactant lies above the free molecule at this structure, so that method's rates here mean little."], "run_times": ["a search for a fragment's poses with the learned potential PET-MAD (113 atoms): 1,422 s on 16 vCPUs (Intel Xeon).", "a search for a step's saddles with the learned potential PET-MAD (113 atoms): 2,358 s on 16 vCPUs (AMD EPYC).", "rev-vdW-DF2 search for a saddle and its ends in our DFT code, with the learned potential PET-MAD choosing the steps, 2 runs (113 atoms): 864 to 2,207 s each on 16 vCPUs (Intel Xeon).", "rev-vdW-DF2 relaxation of a slab in our DFT code (108 atoms): 32 s on 16 vCPUs (AMD EPYC).", "rev-vdW-DF2 single point on a slab in our DFT code, with a search for lower electronic states, 3 runs (108 to 113 atoms): 27 to 418 s each on 16 vCPUs (AMD EPYC).", "r²SCAN+rVV10 single point on a slab in our DFT code, with a search for lower electronic states, 2 runs (108 to 113 atoms): 159 to 303 s each on 16 vCPUs (AMD EPYC, Intel Xeon).", "optB88-vdW single point on a slab in our DFT code, with a search for lower electronic states, 2 runs (108 to 113 atoms): 43 to 92 s each on 16 vCPUs (AMD EPYC, Intel Xeon).", "RPBE single point on a slab in our DFT code, with a search for lower electronic states, 2 runs (108 to 113 atoms): 38 to 39 s each on 16 vCPUs (AMD EPYC).", "searches for saddles and their ends with a learned potential, and not DFT (113 atoms): 33 s on one shared H100.", "rev-vdW-DF2 force constants of an adsorbate by finite differences in our DFT code (113 atoms): 1,490 s on 16 vCPUs (Intel Xeon)."]}